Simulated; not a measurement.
{"formula": "Pb3Cu3(PO4)4", "space_group": "C2/c", "property": "Bader charges", "method": {"name": "r²SCAN+U (U = 3 eV on Cu), with Bader's analysis of the density", "program": "our DFT code", "known_error": "In our tests on over 100 crystals, our DFT code's and VASP's mean charges of an element differed by 0.01 e in the median, and by about 0.3 e at most, in perchlorates, where our DFT code's match a calculation with all the electrons."}, "notes": ["Sites are numbered by element in the order of the structure's list, and are given only where an element's atoms differ by 0.05 e or more.", "A Bader charge is not an oxidation state: in a salt it's usually smaller, and in an alloy it also counts how the atoms share the space.", "Our own script averages the atoms' charges, and gives any maximum of the density on a bond between two like atoms of a non-metal or metalloid to those atoms.", "The values leave out spin–orbit coupling.", "The remaining notes are on the crystal's structure and ground state.", "In our tests on ten oxides and oxychlorides of divalent Cu, the gap in r²SCAN with a U missed measured ones by 0.4 eV on average, and was from 1.0 too narrow to 0.4 too wide.", "r²SCAN+U can choose the wrong magnetic order, or give one to a crystal that really has none.", "Where Cu is beyond divalent, the gap and the moments can be false: r²SCAN with a U gave both to LaCuO₃, whose films are paramagnetic metals (Wang et al., arXiv:2504.07369, 2025)."], "caution": "The crystal's structure or ground state is in some doubt; see the notes after the results.", "values": {"mean_charges_e": {"Pb": 1.55, "Cu": 1.31, "P": 3.86, "O": -1.5}, "charges_of_unlike_sites_e": {"O1": -1.54, "O2": -1.52, "O3": -1.49, "O4": -1.52, "O5": -1.48, "O6": -1.47, "O7": -1.46, "O8": -1.51}, "mean_basin_volumes_Å3": {"Pb": 22.7, "Cu": 9.9, "P": 2.8, "O": 14.8}}, "structure": {"cell": {"a": 17.749, "b": 4.936, "c": 17.917, "beta": 115.89}, "sites": [["Pb", "4e", 0, 0.2125, 0.25], ["Pb", "8f", 0.1076, 0.1944, 0.0946], ["Cu", "4c", 0.25, 0.25, 0], ["Cu", "8f", 0.2237, 0.2235, 0.3519], ["P", "8f", 0.1352, 0.244, 0.4702], ["P", "8f", 0.1517, 0.2729, 0.7387], ["O", "8f", 0.0541, 0.167, 0.4737], ["O", "8f", 0.0671, 0.1292, 0.7098], ["O", "8f", 0.1328, 0.1824, 0.3849], ["O", "8f", 0.1414, 0.4181, 0.2425], ["O", "8f", 0.1558, 0.4553, 0.9946], ["O", "8f", 0.1788, 0.2128, 0.6677], ["O", "8f", 0.2072, 0.0666, 0.5367], ["O", "8f", 0.2186, 0.1731, 0.8228]], "relaxed_in": "r²SCAN+U (U = 3 eV on Cu)", "starting_structure": "a calculated one from the Materials Project"}, "ground_state": {"method": "r²SCAN+U", "program": "our DFT code", "energy_above_hull_meV_per_atom": 0, "magnetic_order": "ferrimagnetic", "kind_of_order_is_decided_in_this_method": false}, "notes_on_the_results": {"notes": ["The remaining notes are on the crystal's structure and ground state.", "The magnetic order is undecided, since the lowest states are too close to rank with confidence."]}, "run_times": {"this_property": ["Our DFT code, r²SCAN+U single point with Bader charges (52 atoms, 64 k-points, spin-polarised): 3.2 min on 16 vCPUs (AMD EPYC)."]}}